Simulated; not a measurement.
{"formula": "AcPa2O6", "space_group": "P-3m1", "property": "magnetic ground state among collinear orders", "method": {"name": "r²SCAN", "program": "dft", "known_error": "On compounds of Ce, Yb and the actinides in our tests, it told rightly whether a magnet has a net moment or is an antiferromagnet in 29 of 41, and gave moments to 30 of 43 that have no magnetic order."}, "notes": ["The moments are spins alone, and a site's is that within a sphere whose radius is about 0.4 of its atom's shortest bond.", "The values with spin–orbit coupling rest on a further run, with no atom moved and the spins started along c. All the others leave it out.", "The polarisation is averaged over about 0.1 eV.", "Few compounds of Pa have been made, so a missing competing phase is likelier than usual.", "A partly filled 5f shell has several states in r²SCAN, and a calculation can end in one that is up to 0.1 eV per atom above the lowest, with another gap and another ranking of the magnetic orders.", "The moments on protactinium are the spins alone, without the orbital moment, which opposes the spin and is usually as large or larger. The real moments on protactinium, and their order, may be quite different, or they may vanish.", "r²SCAN can give a metal moments that are too large, or that the real one lacks, and can choose the wrong order."], "caution": "Some of these results are doubtful; see the notes after them.", "structure": {"cell": {"a": 3.962, "c": 9.634}, "sites": [["Ac", "1a", 0, 0, 0], ["Pa", "2d", "1/3", "2/3", 0.3393], ["O", "2c", 0, 0, 0.2792], ["O", "2d", "1/3", "2/3", 0.1122], ["O", "2d", "1/3", "2/3", 0.5777]], "relaxed_in": "r²SCAN", "starting_structure": "a calculated one from the Alexandria database"}, "values": {"magnetic_order": "ferromagnetic", "kind_of_order_is_decided_in_this_method": false, "net_moment_μB_per_formula_unit": 1.0, "magnetisation_T": 0.089, "site_moments_μB": {"Pa": 0.39}, "spin_polarisation_at_fermi_level_percent": 100, "whole_band_gap_of_the_insulating_spin_eV": 4.05, "with_spin_orbit": {"sizes_of_spin_moments_μB": {"Pa": 0.3}, "net_spin_moment_μB_per_formula_unit": 0.79}, "without_it_on_the_same_k_points": {"sizes_of_spin_moments_μB": {"Pa": 0.39}, "net_spin_moment_μB_per_formula_unit": 1.0}, "list_of_orders_from_another_structure_or_filling": [{"order": "parallel spins", "energy_meV_per_magnetic_atom": 0}, {"order": "spins opposed in none of the Pa–Pa pairs at 3.84 Å, none at 3.86 Å and all at 6.92 Å", "energy_meV_per_magnetic_atom": 0.1}, {"order": "spins opposed in all of the Pa–Pa pairs at 3.84 Å, all at 3.86 Å and all at 6.92 Å", "energy_meV_per_magnetic_atom": 5.7}, {"order": "spins opposed in all of the Pa–Pa pairs at 3.84 Å, none at 3.86 Å and none at 6.92 Å", "energy_meV_per_magnetic_atom": 6.5}]}, "ground_state": {"method": "r²SCAN", "program": "dft", "energy_above_hull_meV_per_atom": 0}, "notes_on_the_results": {"notes": ["By their coarse meshes of k-points, the list's energies can be several meV off.", "The runs in the list of orders had another structure, spin state or filling of the orbitals than the ground state, so their energies don't measure the coupling of its spins.", "The magnetic order is undecided, since the lowest states are too close to rank with confidence. One of them has opposed spins and no net moment, and the values are for another.", "This is the lowest state found from 20 collinear starts. The list's distances and energies, per Pa, are from rougher runs with fewer k-points, on one structure close to the final one. With the two compared states relaxed and with the full k-points, the best other state lies within 0.1 meV per Pa of it. The list leaves out further states, from +9.9 up.", "Parallel spins gain 32 meV per Pa on leaving the crystal's symmetry, under which the electrons share a degenerate level's orbitals equally. That comes from filling some of those orbitals rather than others, together with the distortion, and mostly from the filling if the atoms hardly move.", "Spin–orbit coupling, which the search of orders leaves out, splits an f shell's levels by itself, so the real crystal may gain nothing by distorting.", "A distortion to a lower symmetry strains the crystal by up to 0.6% and shifts atoms by up to 0.02 Å, which is averaged out in the structure that is given. Before that averaging, Pa has 8 O at 2.19 to 2.43 Å.", "It is a half-metal, with its gap in the minority spin. r²SCAN puts the filled 5f levels of protactinium too high and the empty ones too low, which can close a gap, and then makes its magnetic order and spin polarisation unreliable. Such salts are usually insulators, so the real crystal may well have a gap.", "Spin–orbit coupling takes the ground state's density of states at the Fermi level from 0.32 to 0.49 per eV per atom."]}}